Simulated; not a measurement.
{"formula": "TaO2", "space_group": "P2_1/c", "property": "spin–orbit splittings at the band edges", "method": {"name": "r²SCAN with spin–orbit coupling", "program": "dft", "known_error": "In our tests on 11 semiconductors with no atom heavier than tellurium, r²SCAN's split-off energies were typically 5% under the measured ones (in Carrier and Wei, arXiv:cond-mat/0403409), while its gaps are usually too narrow, and its spin splittings have had only one test against measurement (Sakano et al., arXiv:1205.3005)."}, "notes": ["The bands, and so the gap, were made self-consistent with spin–orbit coupling, with no atom moved.", "The crystal has an inversion, which with time reversal keeps every level twofold, so no band's spins are split.", "Coordinates of k are in the reciprocal axes of the conventional cell."], "caution": "The crystal's structure or ground state is in some doubt; see the notes after the results.", "values": {"r²SCAN_gap_without_the_coupling_eV": 0.28, "r²SCAN_gap_with_the_coupling_eV": 0.26, "valence_top_at": "zone-boundary point k = (0.5, 0, 0)", "conduction_bottom_at": "zone-boundary point k = (0.5, 0.5, −0.5)", "valence_spin_splitting_meV": 0, "valence_spin_splitting_coefficient_α_eV_Å": 0, "conduction_spin_splitting_meV": 0, "conduction_spin_splitting_coefficient_α_eV_Å": 0}, "measured": ["Measured on TaO2 (P42/mnm): band gap 0.3 eV (film, spectroscopic ellipsometry)."], "structure": {"cell": {"a": 5.687, "b": 4.851, "c": 5.69, "beta": 116.92}, "sites": [["Ta", "4e", 0.2314, 0.0211, 0.2188], ["O", "4e", 0.126, 0.7295, 0.4047], ["O", "4e", 0.4053, 0.1982, 0.6078]], "relaxed_in": "r²SCAN", "starting_structure": "a calculated one from the Open Quantum Materials Database"}, "ground_state": {"method": "r²SCAN", "program": "dft", "energy_above_hull_meV_per_atom": 40, "magnetic_order": "none"}, "notes_on_the_results": {"notes": ["Without the coupling, neither edge is a threefold level that lies clear of the other bands, so no split-off energy is given.", "The remaining notes are on the crystal's structure and ground state.", "In r²SCAN, a gap as narrow as this crystal's is often half the real one, or less."]}, "run_times": {"this_property": ["r²SCAN+SOC single point with band energies (12 atoms, 96 k-points, with a search for the band edges over many further k-points): 11 s on 16 vCPUs (AMD EPYC)."]}}